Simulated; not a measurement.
{"formula": "HfV3Ga2N2", "space_group": "P3m1", "property": "magnetic ground state among collinear orders", "method": {"name": "r²SCAN", "program": "dft", "known_error": "On metals of V to Ni other than oxides and halides in our tests, it told rightly whether a magnet has a net moment or is an antiferromagnet in 82 of 96, made strong magnets' net moments 14% too large on average, and gave moments to 13 of 22 that have no magnetic order. Its competing phases and elements may have used any of our builds. Put on one zero, their energies agreed within 0.13 meV per atom in nine of ten, but about one magnetic run in fifty ended in another state."}, "notes": ["The moments are spins alone, and a site's is that within a sphere whose radius is about 0.4 of its atom's shortest bond.", "A label such as V1 counts that element's sites, in the structure's order.", "The values with spin–orbit coupling rest on a further run, with no atom moved and the spins started along c. All the others leave it out.", "Plain r²SCAN's moments in the antiferromagnetic metals that we tested were about right where the measured ones are large, but 1 to 2 μB too high where those are about 2 μB or less. Plain r²SCAN also gives moments, small or large, to many metals that have no magnetic order."], "caution": "Some of these results are doubtful; see the notes after them.", "values": {"magnetic_order": "antiferromagnetic", "kind_of_order_is_decided_in_this_method": false, "net_moment_μB_per_formula_unit": 0.0, "site_moments_μB": {"Hf": [0.04, -0.04], "V1": [0.19, -0.19], "V2": [0.51, -0.51], "V3": [1.02, -1.02]}, "with_spin_orbit": {"sizes_of_spin_moments_μB": {"V": {"from": 0.1, "to": 1.01}}}, "without_it_on_the_same_k_points": {"sizes_of_spin_moments_μB": {"V": {"from": 0.1, "to": 1.01}}}, "list_of_orders": [{"order": "spins opposed in all of the V1–V2 pairs at 2.68 Å, all at 4.04 Å, none of the V2–V3 pairs at 4.15 Å and none of the V1–V3 pairs at 6.97 Å (0.8 μB on V)", "energy_meV_per_magnetic_atom": -6.6}, {"order": "spins opposed in all of the V1–V2 pairs at 2.68 Å, all at 4.04 Å, all of the V2–V3 pairs at 4.15 Å and none of the V1–V3 pairs at 6.97 Å (0.8 μB on V)", "energy_meV_per_magnetic_atom": -2.1}, {"order": "the ground state's order (spins opposed in 2/3 of the V1–V2 pairs at 2.68 Å, none at 4.04 Å, none of the V2–V3 pairs at 4.15 Å and 2/3 of the V1–V3 pairs at 6.97 Å)", "energy_meV_per_magnetic_atom": -0.2}, {"order": "spins opposed in all of the V1–V2 pairs at 2.68 Å, all at 4.04 Å, none of the V2–V3 pairs at 4.15 Å and all of the V1–V3 pairs at 6.97 Å (0.8 μB on V)", "energy_meV_per_magnetic_atom": 0}]}, "structure": {"cell": {"a": 2.998, "c": 13.005}, "sites": [["Hf", "1a", 0, 0, 0], ["V", "1a", 0, 0, 0.3346], ["V", "1b", "1/3", "2/3", 0.4933], ["V", "1b", "1/3", "2/3", 0.8139], ["Ga", "1a", 0, 0, 0.6533], ["Ga", "1b", "1/3", "2/3", 0.1764], ["N", "1c", "2/3", "1/3", 0.4138], ["N", "1c", "2/3", "1/3", 0.8952]], "relaxed_in": "r²SCAN", "starting_structure": "a calculated one from the Open Quantum Materials Database"}, "ground_state": {"method": "r²SCAN", "program": "dft", "energy_above_hull_meV_per_atom": 106}, "notes_on_the_results": {"notes": ["By their coarse meshes of k-points, the list's energies can be several meV off.", "The magnetic order is undecided, since the lowest states are too close to rank with confidence. One of them has a net moment of 0.7 μB per formula unit, and the values are for another. Spins are opposed in 2/3 of the V2–V2 pairs at 3.00 Å and in 2/3 of the V3–V3 pairs at 3.00 Å. The spins form alternating (100) layers, 2.6 Å apart. The pairs that N bridges at over 140° are V–N–V at 4.03 Å (180°), all parallel.", "This is the lowest state found from 16 collinear starts. The list's distances and energies, per magnetic atom, are from rougher runs with fewer k-points, on the structure relaxed from parallel spins. With the two compared states relaxed and with the full k-points, this state lies 5.4 meV per magnetic atom below the state that parallel spins led to. The order that is lowest in the list ends 0.4 meV per magnetic atom above this one. Some spins of a parallel start turned over by themselves, so there is no relaxed parallel state to compare with. The list leaves out further states, from +0.3 up. The atoms that count as magnetic here are 2/3 of the V.", "In its magnetic order, a distortion shifts atoms by up to 0.01 Å, which is averaged out in the structure that is given."]}}